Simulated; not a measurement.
{"material": "amorphous Sc₀.₇Ta₀.₃O₁.₈ on Si", "family": "amorphous insulators on silicon, germanium and other cubic channels", "design": {"channel": "Si", "host": "Sc", "guest": "Ta", "share": 0.3, "nitrogen": 0}, "what": "one cell of amorphous Sc₀.₇Ta₀.₃O₁.₈", "formula": "Sc25Ta11O65", "method": "Quenched from the melt with the learned potential PET-MAD, which also gave the vibrations, and relaxed with its cell in r²SCAN (our DFT code). The gap with vibrations is from one snapshot, so its difference from the gap at rest is noisy. A gap is at Γ. It passes over one filled level for every 20 anions, and up to as many empty ones that are spread over fewer than ten atoms. Our DFT code is version 0.2.0, and VASP is version 6.6.1, in our patched build r10. PET-MAD gives forces in two ways, as the gradient of its energy and by a quicker direct prediction, which needn't agree with it. This cell was quenched with the gradient, and the glasses in the method's own check against measurements with the direct forces. The optical permittivity is from r²SCAN in VASP.", "check_against_measurements": {"summary": "This method failed its check, against internal photoemission from one group on 12 channels and photoemission from seven groups on silicon. Between channels, a change in the insulator's conduction edge over the channel's valence edge was 0.68 eV off (root mean square), where 0.5 was allowed and predicting no change gives 0.70. A change of insulator was 0.69 eV off for electrons, against 0.64, and 0.87 for holes, against 0.92. Without silica, both were about twice as far off as predicting no change. Against internal photoemission, the conduction edges of insulators other than silica lay 0.5 eV too low on silicon, on average, and 0.5 eV too high on germanium. Barriers for holes were 0.7 eV too high on average, and Al₂O₃'s and HfO₂'s on silicon 0.9 to 2.3 eV too high. Nine of the alloy channels weren't compared, SiGe among them. The channel's gap, which the barrier for electrons subtracts, is unchecked, as are the density, the permittivity and the bonds.", "properties": {}}, "caveats": ["By our own rule, a cell is partly crystallised if its cations' strongest Bragg peak is over half a perfect crystal's. Glassy ones have 0.15 to 0.4 of it, and some lie between.", "The hybrid's gaps of these glasses can miss those of real films by about 2 eV either way. Silica's is 9.9 eV against a measured 8.9 (Afanas'ev and Stesmans, 2000)."], "quench_ps": 14.1, "partly_crystallised": false, "density_g_cm3": 5.145, "optical_permittivity_zz": 4.069, "gap_ev": {"r2scan": 4.16, "hse06": 5.258, "dielectric_dependent_pbe0": 5.988, "dielectric_dependent_pbe0_with_vibrations": 5.602}, "cations": {"Sc": {"anions_around": 5.84, "median_bond_angstrom": 2.111}, "Ta": {"anions_around": 5.909, "median_bond_angstrom": 1.976}}, "largest_force_left_ev_angstrom": 0.018, "structure_from_learned_potential": {"lattice_angstrom": [[11.045, 0.0, 0.0], [0.0, 11.045, 0.0], [0.0, 0.0, 11.045]], "sites_fractional": [["O", 0.9332, 0.7798, 0.1085], ["O", 0.9875, 0.3648, 0.8345], ["O", 0.7923, 0.0334, 0.1781], ["O", 0.3928, 0.1428, 0.533], ["Ta", 0.5577, 0.69, 0.9351], ["O", 0.8749, 0.6802, 0.8256], ["O", 0.4333, 0.684, 0.5388], ["O", 0.4542, 0.485, 0.3186], ["O", 0.508, 0.5847, 0.0968], ["Sc", 0.7391, 0.1729, 0.0805], ["Sc", 0.3802, 0.9778, 0.9727], ["O", 0.5279, 0.9395, 0.5662], ["O", 0.3222, 0.3498, 0.1533], ["Sc", 0.3848, 0.5007, 0.5122], ["O", 0.3242, 0.0362, 0.1303], ["O", 0.4842, 0.2539, 0.7299], ["Sc", 0.3297, 0.1147, 0.7334], ["O", 0.219, 0.6102, 0.4137], ["O", 0.0379, 0.8802, 0.9314], ["O", 0.2035, 0.0435, 0.6041], ["Sc", 0.063, 0.515, 0.4519], ["Ta", 0.838, 0.0959, 0.7782], ["O", 0.0533, 0.1668, 0.4767], ["Sc", 0.5569, 0.3196, 0.3557], ["O", 0.2472, 0.9767, 0.8401], ["Sc", 0.7753, 0.0731, 0.3564], ["Sc", 0.6599, 0.4196, 0.0188], ["Ta", 0.5403, 0.1944, 0.8803], ["O", 0.5654, 0.1064, 0.0381], ["O", 0.4869, 0.725, 0.2894], ["Ta", 0.1392, 0.8557, 0.7969], ["O", 0.9977, 0.5626, 0.0365], ["O", 0.2538, 0.5833, 0.1252], ["Ta", 0.772, 0.5795, 0.4845], ["Sc", 0.5638, 0.7925, 0.456], ["O", 0.8956, 0.5318, 0.375], ["Sc", 0.5994, 0.9274, 0.7243], ["Sc", 0.4058, 0.1978, 0.1163], ["Ta", 0.0218, 0.3952, 0.999], ["Ta", 0.0387, 0.0035, 0.5387], ["O", 0.2293, 0.2578, 0.6772], ["Sc", 0.8225, 0.665, 0.0206], ["O", 0.8614, 0.0874, 0.9462], ["O", 0.6891, 0.6857, 0.3686], ["Ta", 0.2308, 0.2053, 0.4996], ["Sc", 0.8917, 0.4072, 0.6897], ["Sc", 0.6315, 0.2737, 0.6181], ["Sc", 0.3488, 0.4644, 0.0058], ["O", 0.7918, 0.9183, 0.7407], ["O", 0.9194, 0.6285, 0.577], ["O", 0.4729, 0.1659, 0.2915], ["O", 0.1982, 0.7176, 0.8728], ["O", 0.5179, 0.3811, 0.5247], ["O", 0.0144, 0.8417, 0.6605], ["O", 0.6632, 0.1063, 0.7464], ["O", 0.6969, 0.2692, 0.9144], ["O", 0.3623, 0.169, 0.9264], ["O", 0.0756, 0.272, 0.0964], ["O", 0.4359, 0.8063, 0.012], ["O", 0.5312, 0.7634, 0.7809], ["Sc", 0.9329, 0.9597, 0.0842], ["Sc", 0.2666, 0.7813, 0.4785], ["O", 0.4185, 0.5841, 0.8824], ["O", 0.655, 0.3158, 0.1847], ["Ta", 0.5862, 0.585, 0.2563], ["O", 0.8543, 0.3647, 0.0622], ["O", 0.2256, 0.1495, 0.3349], ["O", 0.0454, 0.4223, 0.6041], ["O", 0.824, 0.2441, 0.6817], ["O", 0.1235, 0.8964, 0.4283], ["O", 0.6793, 0.5639, 0.9131], ["O", 0.4781, 0.0188, 0.8188], ["O", 0.7329, 0.5571, 0.1534], ["O", 0.0466, 0.0377, 0.2], ["O", 0.2054, 0.816, 0.1611], ["O", 0.6864, 0.7825, 0.9994], ["O", 0.0813, 0.4053, 0.3053], ["O", 0.7376, 0.4558, 0.5998], ["O", 0.3686, 0.9206, 0.3821], ["Sc", 0.1711, 0.4083, 0.7426], ["Sc", 0.2067, 0.9753, 0.2558], ["O", 0.9866, 0.0593, 0.7072], ["O", 0.7135, 0.7293, 0.589], ["O", 0.8683, 0.2346, 0.2999], ["O", 0.682, 0.4635, 0.3656], ["Sc", 0.3618, 0.7268, 0.1544], ["O", 0.2665, 0.3676, 0.4514], ["Sc", 0.3607, 0.6739, 0.7338], ["Sc", 0.0508, 0.2151, 0.2678], ["Ta", 0.8605, 0.7619, 0.6862], ["Sc", 0.824, 0.4032, 0.2467], ["O", 0.494, 0.3439, 0.9804], ["O", 0.293, 0.5207, 0.6692], ["O", 0.1891, 0.4259, 0.9258], ["O", 0.88, 0.989, 0.4761], ["Sc", 0.0989, 0.7201, 0.0472], ["O", 0.2458, 0.7947, 0.6554], ["O", 0.6406, 0.1769, 0.4587], ["Ta", 0.4859, 0.045, 0.414], ["Sc", 0.252, 0.4609, 0.2688], ["O", 0.6221, 0.9547, 0.3596]]}, "structure_after_r2scan": {"lattice_angstrom": [[11.075, -0.034, 0.073], [-0.034, 11.013, -0.01], [0.073, -0.01, 10.994]], "sites_fractional": [["O", 0.9312, 0.7732, 0.0917], ["O", 0.9598, 0.3255, 0.8561], ["O", 0.7934, 0.0288, 0.1898], ["O", 0.3645, 0.1249, 0.5387], ["Ta", 0.5519, 0.6776, 0.9267], ["O", 0.8771, 0.6348, 0.7969], ["O", 0.4306, 0.699, 0.5257], ["O", 0.461, 0.506, 0.3059], ["O", 0.5104, 0.573, 0.0853], ["Sc", 0.7292, 0.1568, 0.0852], ["Sc", 0.4103, 0.9672, 0.9729], ["O", 0.5357, 0.9425, 0.5618], ["O", 0.3373, 0.3463, 0.1554], ["Sc", 0.3895, 0.5207, 0.4946], ["O", 0.3261, 0.0321, 0.1185], ["O", 0.5151, 0.2699, 0.7195], ["Sc", 0.3123, 0.1013, 0.7382], ["O", 0.2202, 0.6021, 0.4067], ["O", 0.0494, 0.8888, 0.934], ["O", 0.1609, 0.0125, 0.6762], ["Sc", 0.0621, 0.5263, 0.4758], ["Ta", 0.8442, 0.1668, 0.8085], ["O", 0.0621, 0.1555, 0.4902], ["Sc", 0.5308, 0.3302, 0.3489], ["O", 0.2772, 0.9492, 0.8532], ["Sc", 0.7665, 0.0734, 0.3675], ["Sc", 0.6562, 0.4134, 0.0193], ["Ta", 0.5435, 0.1925, 0.8642], ["O", 0.5609, 0.0928, 0.0277], ["O", 0.4995, 0.7359, 0.273], ["Ta", 0.1437, 0.8652, 0.7921], ["O", 0.9934, 0.5561, 0.01], ["O", 0.2485, 0.5702, 0.12], ["Ta", 0.789, 0.5907, 0.4594], ["Sc", 0.5739, 0.7981, 0.4447], ["O", 0.9141, 0.5109, 0.3618], ["Sc", 0.6085, 0.9277, 0.7221], ["Sc", 0.4131, 0.1919, 0.1108], ["Ta", 0.0204, 0.3916, 0.0111], ["Ta", 0.0256, 0.9994, 0.5522], ["O", 0.221, 0.2564, 0.6614], ["Sc", 0.8194, 0.6602, 0.0042], ["O", 0.8692, 0.0952, 0.9686], ["O", 0.7042, 0.6966, 0.3461], ["Ta", 0.2317, 0.2324, 0.4823], ["Sc", 0.8782, 0.4516, 0.7284], ["Sc", 0.6429, 0.3119, 0.5978], ["Sc", 0.3481, 0.4549, 0.0028], ["O", 0.7709, 0.8641, 0.7723], ["O", 0.9341, 0.6594, 0.5332], ["O", 0.4657, 0.1624, 0.2906], ["O", 0.1909, 0.7112, 0.8624], ["O", 0.5295, 0.4159, 0.5174], ["O", 0.0003, 0.8492, 0.6723], ["O", 0.6892, 0.0946, 0.7754], ["O", 0.7034, 0.2642, 0.9213], ["O", 0.3639, 0.1716, 0.9097], ["O", 0.0851, 0.3454, 0.1654], ["O", 0.4307, 0.7897, 0.0128], ["O", 0.5207, 0.7651, 0.78], ["Sc", 0.9325, 0.9606, 0.0846], ["Sc", 0.2642, 0.7838, 0.4717], ["O", 0.4115, 0.5725, 0.8737], ["O", 0.648, 0.3067, 0.1846], ["Ta", 0.5962, 0.5941, 0.2422], ["O", 0.8617, 0.3457, 0.0753], ["O", 0.2214, 0.1464, 0.3317], ["O", 0.0366, 0.461, 0.6458], ["O", 0.7997, 0.2932, 0.6931], ["O", 0.1245, 0.9087, 0.4395], ["O", 0.6748, 0.5515, 0.8987], ["O", 0.4815, 0.0279, 0.8002], ["O", 0.7402, 0.5479, 0.1379], ["O", 0.0498, 0.0463, 0.1943], ["O", 0.203, 0.8071, 0.167], ["O", 0.6765, 0.7663, 0.0029], ["O", 0.1174, 0.3628, 0.4037], ["O", 0.756, 0.486, 0.59], ["O", 0.3651, 0.9225, 0.3766], ["Sc", 0.179, 0.4097, 0.7407], ["Sc", 0.2094, 0.9762, 0.2486], ["O", 0.9388, 0.0819, 0.7047], ["O", 0.7184, 0.7327, 0.5689], ["O", 0.8655, 0.2311, 0.3209], ["O", 0.6833, 0.4728, 0.3546], ["Sc", 0.3574, 0.7134, 0.1586], ["O", 0.3364, 0.3522, 0.4132], ["Sc", 0.3513, 0.6749, 0.7321], ["Sc", 0.0428, 0.2058, 0.2912], ["Ta", 0.8543, 0.7553, 0.6813], ["Sc", 0.8157, 0.3905, 0.2497], ["O", 0.4964, 0.3358, 0.9765], ["O", 0.2938, 0.5185, 0.6544], ["O", 0.1829, 0.4016, 0.9259], ["O", 0.8716, 0.9827, 0.4819], ["Sc", 0.1011, 0.723, 0.0371], ["O", 0.2348, 0.7843, 0.6461], ["O", 0.6251, 0.1876, 0.4579], ["Ta", 0.4795, 0.0473, 0.4191], ["Sc", 0.2355, 0.4411, 0.2632], ["O", 0.6157, 0.9607, 0.3534]]}, "run_times": ["r²SCAN and HSE06 on the channel's crystal in our DFT code (8 atoms): 26 s on 16 vCPUs (Intel Xeon).", "melt and quench of the insulator on the channel with PET-MAD, 10 runs (216 atoms): 497 to 1,253 s each on 16 vCPUs (AMD EPYC, Intel Xeon).", "r²SCAN relaxation of the stack in our DFT code, 10 runs (216 atoms): 117 to 337 s each on 16 vCPUs (AMD EPYC, Intel Xeon).", "melt, quench and vibrations of the glass with PET-MAD, on its energy's gradient, 6 runs (101 atoms): 2,074 to 4,147 s each on 4 vCPUs (AMD EPYC, Intel Xeon).", "r²SCAN relaxation of the glass in our DFT code, 6 runs (101 atoms): 94 to 282 s each on 16 vCPUs (AMD EPYC, Intel Xeon).", "levels of the glass in our DFT code, once with HSE06 and twice with dielectric-dependent PBE0, 6 runs (101 atoms): 212 to 426 s each on 16 vCPUs (AMD EPYC, Intel Xeon)."]}